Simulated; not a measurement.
{"material": "amorphous Ge₃₃Te₃₅Se₃₂", "family": "infrared chalcogenide glasses", "design": {"base": "Se", "second": "Ge", "second_percent": 33, "third": "Te", "third_percent": 35, "fourth": null, "fourth_percent": 0}, "nominal_atomic_percent": {"Ge": 33.0, "Se": 32.0, "Te": 35.0}, "method": "One cell of this glass, which learned potentials quenched from the melt and DFT then relaxed. One cell's values scatter about the glass's. The melts were cooled under a load, which was chosen to bring six trial glasses near their measured densities. So fast a quench leaves more disorder than a real glass has, and the composition may really crystallise or unmix. VASP then calculated the cells in r²SCAN+rVV10 at one k-point, without spin. A cell counts as relaxed if no force is over 0.15 eV/Å. A learned potential proposes how the ions follow a strain or a field, and directions in which it slides are pinned. That can leave one cell's modulus a fifth too high. The moduli are Voigt's averages, an upper bound. Neighbours are counted within 0.4 Å of the sum of their covalent radii but not across four-membered rings, and their means are over the atoms. The mean bond length averages each kind of bond's median. The formation energy is from the elements' crystals and molecules, whose runs had their own cutoff and k-meshes, with no correction. The electrons' responses are plain r²SCAN's. The spectrum is of independent electrons on a finer mesh, with the empty bands raised by HSE06's shift. Tauc's line is fitted where α is 100,000 to 400,000 per cm. The index is at 1550 nm, from that spectrum alone. The index leaves out the defects' absorption, below the Tauc gap or under 0.25 eV in r²SCAN. A nearly gapless cell's index can be a fifth from the others'.", "check_against_measurements": {"summary": "Against measurements on chalcogenide films and glasses, this method's mean error, and its root-mean-square error in a change, were: density 3% low and 4% (32 cases, and 1 with no value); Young's modulus 14% low and 20% (32 cases); index 7% high and 11% (18 cases); dielectric constant κ 4% high and 24% (8 cases, and 2 with no value); Tauc gap 22% low and 29% (27 cases). Over amorphous materials of all sorts, they were 1% high and 2% for 50 bond lengths, and 1% high and 13% for 53 coordination numbers. Between like materials the Tauc gap did no better than predicting no change. There were too few cases to judge dielectric constant κ. No formation energy or thermal conductivity was compared.", "properties": {"density": {"bar": "met", "least_change_taken_as_resolved": "10%"}, "Young's modulus": {"bar": "missed, with an error in a change of 20%, against a bar of 13% and 44% for predicting no change", "least_change_taken_as_resolved": "22%"}, "refractive index": {"bar": "missed, with an error in a change of 11%, against a bar of 3.5% and 22% for predicting no change", "least_change_taken_as_resolved": "13%"}, "mean bond length": {"bar": "missed, with an error in a change of 2.7% among films, against a bar of 2% and 22% for predicting no change", "least_change_taken_as_resolved": "4%"}, "mean coordination number": {"bar": "missed, with an error in a change of 13% (15% among films), against a bar of 10% and 69% for predicting no change", "least_change_taken_as_resolved": "17%"}}, "failed": {"Tauc gap, between like materials": "an error in a change of 29%, against a bar of 9% and 24% for predicting no change"}}, "atoms_in_the_cell": {"Ge": 33, "Se": 32, "Te": 35}, "density_g_per_cm3": 4.764, "youngs_modulus_gpa": 18.852, "mean_coordination": 2.68, "mean_bond_length_angstrom": 2.518, "formation_energy_ev_per_atom": -0.066, "bulk_modulus_gpa": 13.422, "shear_modulus_gpa": 7.446, "failures": [], "structure_from_the_learned_potential": {"cubic_cell_side_angstrom": 14.766, "positions_angstrom": {"Ge": [[2.452, 8.484, 11.647], [2.918, 3.0, 3.869], [10.953, 4.056, 2.192], [0.214, 7.487, 12.402], [5.678, 2.921, 13.212], [6.12, 12.744, 3.338], [14.286, 11.496, 0.389], [1.107, 14.531, 10.297], [12.355, 13.652, 2.29], [12.282, 10.314, 1.295], [5.588, 1.33, 1.979], [14.231, 2.359, 2.277], [5.819, 10.211, 11.289], [7.509, 2.723, 7.289], [12.017, 1.269, 2.317], [3.736, 11.977, 6.247], [8.589, 11.686, 9.455], [6.073, 7.754, 4.753], [5.613, 6.674, 12.302], [0.08, 10.95, 3.757], [9.551, 14.306, 7.372], [12.808, 5.403, 14.662], [12.893, 4.952, 10.633], [4.328, 13.497, 9.563], [9.153, 5.774, 6.81], [11.161, 2.75, 8.245], [5.446, 9.414, 2.293], [14.257, 9.361, 9.297], [12.358, 6.141, 8.512], [2.525, 2.566, 0.317], [9.433, 11.168, 12.649], [13.218, 12.519, 11.788], [4.915, 5.616, 6.753]], "Se": [[8.116, 4.035, 5.428], [11.82, 4.532, 6.762], [2.93, 4.306, 1.896], [7.332, 12.075, 11.814], [4.54, 9.575, 4.507], [10.221, 10.17, 10.695], [11.551, 0.788, 6.976], [13.156, 8.284, 11.079], [6.06, 11.449, 1.289], [3.253, 14.167, 7.534], [1.417, 11.073, 1.755], [0.048, 11.059, 12.879], [2.908, 13.496, 11.458], [13.929, 13.821, 0.511], [6.082, 0.372, 9.904], [14.231, 7.62, 14.643], [3.66, 6.531, 10.967], [8.962, 9.705, 14.421], [5.078, 5.65, 4.363], [14.101, 14.72, 11.845], [7.453, 0.448, 6.631], [9.827, 13.81, 9.658], [7.443, 8.221, 2.891], [5.094, 2.121, 4.197], [11.218, 2.44, 0.397], [0.204, 2.365, 14.742], [7.365, 14.589, 2.477], [6.689, 2.975, 0.643], [3.36, 3.461, 13.045], [6.846, 4.626, 11.97], [7.132, 8.211, 11.233], [12.793, 2.587, 9.996]], "Te": [[3.585, 0.245, 0.761], [10.484, 2.338, 4.09], [2.542, 6.503, 7.306], [13.073, 9.049, 3.409], [10.479, 6.37, 1.182], [0.066, 2.976, 7.955], [10.383, 12.001, 1.841], [10.96, 5.446, 12.191], [0.541, 5.056, 11.563], [10.191, 7.492, 4.992], [10.125, 7.221, 9.318], [13.846, 7.826, 7.204], [5.19, 11.058, 8.881], [6.705, 7.493, 7.283], [1.048, 1.218, 4.001], [11.405, 8.845, 14.129], [0.543, 13.125, 8.183], [8.928, 3.186, 9.422], [2.033, 9.844, 9.46], [3.65, 13.209, 3.913], [13.608, 13.144, 4.5], [7.302, 11.545, 5.381], [1.552, 4.365, 5.81], [3.631, 7.906, 1.175], [12.954, 11.778, 9.205], [9.888, 12.538, 5.468], [1.913, 2.207, 9.845], [13.504, 4.801, 2.753], [6.493, 0.574, 12.411], [3.992, 10.038, 13.119], [5.641, 6.425, 0.108], [5.089, 3.352, 7.984], [10.036, 9.143, 7.201], [11.105, 13.064, 13.238], [1.336, 10.514, 5.971]]}}, "structure_relaxed_by_dft": {"cubic_cell_side_angstrom": 14.847, "positions_angstrom": {"Ge": [[2.434, 8.473, 11.754], [2.89, 3.069, 3.881], [11.058, 3.927, 2.037], [0.168, 7.522, 12.468], [5.648, 3.034, 13.323], [6.148, 12.873, 3.402], [14.377, 11.496, 0.427], [1.129, 14.555, 10.382], [12.533, 13.657, 2.391], [12.36, 10.351, 1.349], [5.577, 1.391, 2.029], [14.321, 2.345, 2.281], [5.855, 10.33, 11.369], [7.525, 2.721, 7.219], [12.134, 1.189, 2.346], [3.746, 12.085, 6.349], [8.641, 11.754, 9.579], [6.187, 7.841, 4.775], [5.628, 6.819, 12.427], [0.136, 10.977, 3.82], [9.548, 14.414, 7.47], [12.811, 5.318, 14.537], [12.947, 5.053, 10.641], [4.37, 13.617, 9.645], [9.237, 5.633, 6.749], [11.227, 2.83, 8.263], [5.548, 9.558, 2.32], [14.355, 9.376, 9.357], [12.48, 6.208, 8.482], [2.514, 2.577, 0.339], [9.479, 11.312, 12.772], [13.27, 12.545, 11.896], [4.983, 5.64, 6.757]], "Se": [[8.095, 3.969, 5.306], [11.979, 4.546, 6.754], [2.908, 4.349, 1.891], [7.381, 12.214, 11.887], [4.723, 9.739, 4.582], [10.237, 10.221, 10.871], [11.512, 0.851, 7.011], [13.201, 8.311, 11.116], [6.07, 11.629, 1.313], [3.236, 14.287, 7.608], [1.451, 11.055, 1.794], [0.029, 11.088, 12.969], [2.96, 13.565, 11.561], [14.099, 13.828, 0.603], [6.137, 0.41, 10.017], [14.177, 7.573, 14.679], [3.678, 6.54, 11.097], [8.97, 9.887, 14.58], [5.124, 5.773, 4.364], [14.178, 14.743, 11.901], [7.408, 0.394, 6.758], [9.853, 13.926, 9.746], [7.552, 8.322, 2.895], [5.062, 2.194, 4.241], [11.327, 2.193, 0.335], [0.213, 2.288, 14.822], [7.364, 14.765, 2.583], [6.673, 3.028, 0.672], [3.321, 3.497, 13.148], [6.835, 4.725, 12.1], [7.141, 8.322, 11.264], [12.848, 2.66, 10.035]], "Te": [[3.601, 0.27, 0.817], [10.498, 2.304, 4.001], [2.617, 6.502, 7.352], [13.145, 9.134, 3.505], [10.459, 6.195, 0.998], [0.072, 2.928, 8.057], [10.521, 12.078, 1.966], [11.031, 5.523, 12.25], [0.497, 5.072, 11.631], [10.143, 7.284, 4.796], [10.241, 7.405, 9.12], [14.021, 7.888, 7.226], [5.231, 11.166, 8.929], [6.796, 7.504, 7.297], [1.071, 1.233, 4.005], [11.351, 8.903, 14.288], [0.598, 13.139, 8.269], [8.95, 3.356, 9.334], [2.042, 9.849, 9.581], [3.646, 13.256, 3.977], [13.811, 13.187, 4.604], [7.451, 11.578, 5.324], [1.554, 4.389, 5.845], [3.661, 8.057, 1.242], [13.048, 11.799, 9.284], [9.967, 12.696, 5.549], [1.858, 2.188, 10.003], [13.556, 4.764, 2.714], [6.479, 0.694, 12.531], [4.018, 9.986, 13.226], [5.59, 6.495, 0.155], [5.114, 3.358, 7.949], [10.174, 9.125, 6.924], [11.135, 13.252, 13.23], [1.439, 10.519, 6.006]]}}, "run_times": ["melt and quench on a learned NEP in LAMMPS, and an anneal on PET-MAD-S 1.6, 6 runs (100 atoms): 703 to 890 s each on 4 vCPUs (AMD EPYC, Intel Xeon).", "r²SCAN+rVV10 relaxation in VASP, 6 runs (100 atoms): 306 to 1,236 s each on 16 vCPUs (AMD EPYC, Intel Xeon).", "r²SCAN response to a field in VASP, 4 runs (100 atoms): 1,524 to 3,375 s each on 16 vCPUs (AMD EPYC, Intel Xeon).", "r²SCAN+rVV10 force constants in VASP, 4 runs (100 atoms): 516 to 772 s each on 16 vCPUs (AMD EPYC, Intel Xeon).", "r²SCAN+rVV10 elastic constants in VASP, 6 runs (100 atoms): 632 to 1,698 s each on 16 vCPUs (AMD EPYC, Intel Xeon).", "HSE06 levels in VASP, 4 runs (100 atoms): 175 to 219 s each on 16 vCPUs (AMD EPYC, Intel Xeon).", "r²SCAN optical spectrum in VASP, 4 runs (100 atoms): 480 to 839 s each on 16 vCPUs (AMD EPYC, Intel Xeon)."]}